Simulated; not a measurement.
{"formula": "SrLaMg2Rh", "space_group": "P4/mmm", "property": "Bader charges", "method": {"name": "r²SCAN, with Bader's analysis of the density", "program": "our DFT code", "known_error": "In our tests on over 100 crystals, our DFT code's and VASP's mean charges of an element differed by 0.01 e in the median, and by about 0.3 e at most, in perchlorates, where our DFT code's match a calculation with all the electrons."}, "notes": ["A Bader charge is not an oxidation state: in a salt it's usually smaller, and in an alloy it also counts how the atoms share the space.", "Our own script averages the atoms' charges, and gives any maximum of the density on a bond between two like atoms of a non-metal or metalloid to those atoms.", "Electrons between the atoms, as in an electride, count as an atom's unless the density has a maximum there."], "values": {"mean_charges_e": {"Sr": 1.07, "La": 0.91, "Mg": 0.82, "Rh": -3.62}, "mean_basin_volumes_Å3": {"Sr": 27.2, "La": 30.2, "Mg": 18.4, "Rh": 55.7}}, "structure": {"cell": {"a": 5.351, "c": 5.233}, "sites": [["Sr", "1a", 0, 0, 0], ["La", "1c", 0.5, 0.5, 0], ["Mg", "2e", 0, 0.5, 0.5], ["Rh", "1d", 0.5, 0.5, 0.5]], "relaxed_in": "r²SCAN", "starting_structure": "a calculated one from the Alexandria database"}, "ground_state": {"method": "r²SCAN", "program": "our DFT code", "energy_above_hull_meV_per_atom": 74, "magnetic_order": "none"}, "run_times": {"this_property": ["Our DFT code, r²SCAN single point with Bader charges (5 atoms, 588 k-points): 20 s on 4 vCPUs (Intel Xeon)."]}}